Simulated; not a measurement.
{"formula": "Sc6IrAu5", "space_group": "Cmmm", "property": "Bader charges", "method": {"name": "r²SCAN, with Bader's analysis of the density", "program": "our DFT code", "known_error": "In our tests on over 100 crystals, our DFT code's and VASP's mean charges of an element differed by 0.01 e in the median, and by about 0.3 e at most, in perchlorates, where our DFT code's match a calculation with all the electrons."}, "notes": ["A Bader charge is not an oxidation state: in a salt it's usually smaller, and in an alloy it also counts how the atoms share the space.", "Our own script averages the atoms' charges, and gives any maximum of the density on a bond between two like atoms of a non-metal or metalloid to those atoms.", "Electrons between the atoms, as in an electride, count as an atom's unless the density has a maximum there.", "The values leave out spin–orbit coupling."], "values": {"mean_charges_e": {"Sc": 1.66, "Ir": -2.03, "Au": -1.58}, "mean_basin_volumes_Å3": {"Sc": 10.7, "Ir": 27.9, "Au": 26.9}}, "structure": {"cell": {"a": 4.758, "b": 14.256, "c": 6.692}, "sites": [["Sc", "4k", 0, 0, 0.2413], ["Sc", "8n", 0, 0.3378, 0.2445], ["Ir", "2b", 0.5, 0, 0], ["Au", "2c", 0.5, 0, 0.5], ["Au", "4i", 0, 0.1662, 0], ["Au", "4j", 0, 0.1678, 0.5]], "relaxed_in": "r²SCAN", "starting_structure": "a calculated one from the Alexandria database"}, "ground_state": {"method": "r²SCAN", "program": "our DFT code", "energy_above_hull_meV_per_atom": 19, "magnetic_order": "none"}, "run_times": {"this_property": ["Our DFT code, r²SCAN single point with Bader charges (12 atoms, 384 k-points): 63 s on 4 vCPUs (AMD EPYC)."]}}